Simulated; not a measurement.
{"compound": "Sc(C5H5)3", "formula": "C15H15Sc", "g_per_mol": 240.2, "ligands_with_charges_guessed_from_their_bond_lengths": {"C5H5": "c1cc[cH-]c1, bound by 5 C in the start"}, "crystal": "This packing is hypothetical. The start is the measured structure of Yb(C5H5)3 (at 105 K, Robert G. Denning et al., 2011, doi:10.1021/ja209311g; COD 4107225), with its Yb replaced by Sc. A real crystal of the compound, if there is one, may pack or join in another way, which would probably make it less volatile. As it's used here, it's in P2_12_12_1 and is made of molecules, with 4 C15H15Sc in a primitive cell.", "method": "Plane-wave PAW DFT in VASP 6.6.1, at 520 eV, without spin–orbit coupling. rev-vdW-DF2 relaxed the crystal, with its cell and in its starting symmetry unless a mode at Γ proved clearly unstable, and the free molecule. r²SCAN-D4, r²SCAN+rVV10 and, in all but the dearest crystals, PBE0-D4 are single points on those structures. The compound is taken to stay this crystal and to evaporate whole: melting, other crystal forms, the loss of a ligand and decomposition weren't calculated, so a value doesn't show that it can be sublimed. Each molecule is in a cube that keeps it over 9 Å from its images, with a dipole correction. The crystal's k-mesh is 2×2×1 for its energies, in a primitive cell of 7.8×8.1×17.6 Å, and repeats over at least 10.5 Å for its relaxation. PBE0's exact exchange is cut off at 7 Å in both phases. No larger or smaller molecule was tried in the vapour. Every method shares rev-vdW-DF2's harmonic vibrations. The crystal has no thermal expansion or disorder, which overstates the entropy of sublimation and the pressure. The gas is ideal, with one conformer and any mirror image. Above its melting point the real pressure is the liquid's, which is lower. The vibrations come from finite differences, of 0.015 Å in the gas and 0.015 Å in the crystal, in a cell of 248 atoms at one k-point, with Phonopy and no dipole–dipole correction. Imaginary modes count as real, and none as under 8 cm⁻¹. By our own approximation, each group that can turn has a weak further spring, so that its entropy tends to a free rotor's and doesn't grow without limit.", "known_errors": ["In a check against measurements, rev-vdW-DF2 met our marks for enthalpies and temperatures, but missed our mark for changes between like compounds. They're mostly halides, carbonyls, cyclopentadienyls and β-diketonates, with no amide or alkoxide. Some vibrations, single points and gases' shapes were redone after its first scores.", "On 69 measured crystals the enthalpy's mean error was 13% in rev-vdW-DF2, 13% in r²SCAN-D4, 19% in r²SCAN+rVV10 and 11% in PBE0-D4, with biases of +8%, +3%, +17% and +3%. Part of that is the measurements', as two of one compound differ by 13% on average, in the 39 that have several. In rev-vdW-DF2 the change between 92 like pairs was off by 14 kJ/mol (81% of its mean size), with the right sign in 40 of the 53 changes of 10 kJ/mol or more.", "On 29, the kelvins at which a measured pressure is reached were off by 8%, 12%, 8% and 12%, in that order of methods, and the pressures by a mean 1.0, 1.6, 1.0 and 1.7 powers of ten. For the 16 metal-organics, hypothetical packings included, log10 of the calculated pressure over the measured one averaged +1.2, +1.9, +0.1 and +2.4, and 9 M(acac)3's entropies of sublimation were 12 to 20% too high, which r²SCAN+rVV10's high enthalpies offset.", "Hypothetical packings were off by 24% in 25 enthalpies and 15% in 6 temperatures, in rev-vdW-DF2. The worst temperature, ZrBr4's, was off by -44%.", "A second DFT program, our DFT code, repeated 44 early crystals' static energies on the same structures. It differed by a mean 1.5% in r²SCAN+rVV10, but was always lower in rev-vdW-DF2: by 4 to 7% for compounds with carbon, and by up to 18% for halides.", "In small crystals, 680 eV (six tested) or finer grids (five) moved the static energies by 0.6% at most. Another 3 Å on the least vacuum and the mesh's least repeat (eleven) moved them by up to 0.3%, or 2% in SbI3. A larger cell for the vibrations moved six crystals' entropies by up to 1.6%, and their lowest optical modes by up to 7%, but in 39 whose first cell had forces of over 0.04 eV/Å it moved the entropy by up to 6%, and in 17 of those a low mode by 10 to 58%. ", "For a random 30 early molecules of over 35 atoms, a longer search of the gas's shapes, from another seed, gained at most 0.6 kJ/mol (0.3% of the static energy). "], "spin": {"net_unpaired_electrons": "0", "about": "The lowest that was found in r²SCAN, for the molecule in its starting shape. It's held in both phases, with the crystal's molecules parallel.", "others_in_kJ_per_mol_above_it": {"2": 194}}, "sublimation": [{"change": "Sc(C5H5)3, crystal → Sc(C5H5)3, gas", "static_energy_kJ_per_mol": {"rev-vdW-DF2": 117.7, "r²SCAN-D4": 106.9, "r²SCAN+rVV10": 123.3, "PBE0-D4": 103.0, "range": "20.3 kJ/mol, 18% of their mean size"}, "enthalpy_at_298_K_kJ_per_mol": {"rev-vdW-DF2": 112.2, "r²SCAN-D4": 101.5, "r²SCAN+rVV10": 117.8, "PBE0-D4": 97.6, "range": "20.2 kJ/mol, 19% of their mean size"}, "entropy_at_298_K_and_1_bar_J_per_mol_K": 201, "zero_point_change_kJ_per_mol": -3.7}], "vapour_pressure_over_the_crystal": {"°C": [25, 125, 175, 225], "log10_Pa": {"r²SCAN-D4": [-2.3, 2.1, 4.8], "r²SCAN+rVV10": [-5.2, 0.0, 1.7, 3.0], "PBE0-D4": [-1.6, 2.7, 4.1, 5.2]}, "K_at_which_it_is_133_Pa_(1_Torr)": {"rev-vdW-DF2": 440, "r²SCAN-D4": 397, "r²SCAN+rVV10": 463, "PBE0-D4": 382, "range": "81 K, 19% of their mean size"}}, "parts_of_the_first_static_energy_kJ_per_mol": {"parting_the_rigid_molecules_in_rev-vdW-DF2": 120.0, "their_relaxing_in_the_gas_in_rev-vdW-DF2": -2.3, "the_D4_term_of_r²SCAN-D4": 63.2, "the_D4_term_of_PBE0-D4": 104.8}, "in_rev-vdW-DF2": {"mean_bonds_Å": {"relaxed_crystal": {"Sc–C": 2.577}, "gas": {"Sc–C": 2.576}}, "crystal": {"density_g_per_cm3": 1.423, "short_contacts_between_molecules_Å": {"C···H": 2.64, "H···H": 2.19, "C···C": 3.37, "Sc···C": 4.15}, "lowest_optical_modes_at_Γ_cm-1": "35 41 42 43 47 49 54 55 59 64 65 65", "space_group": "P2_12_12_1", "hall_symbol": "P 2ac 2ab", "cell_Å_and_degrees": [7.846, 8.101, 17.641, 90.0, 90.0, 90.0], "fractional_sites": "Sc 0.3245 0.4387 0.1263; C 0.1677 0.4297 0.2515; C 0.0732 0.3359 0.1983; C 0.3189 0.3408 0.2687; C 0.1660 0.1881 0.1832; C 0.3144 0.1897 0.2285; C 0.2482 0.6401 0.0253; C 0.3487 0.7275 0.0788; C 0.0881 0.6056 0.0599; C 0.2494 0.7479 0.1457; C 0.0871 0.6774 0.1328; C 0.6076 0.2932 0.1294; C 0.5029 0.2037 0.0785; C 0.6471 0.4480 0.0951; C 0.4779 0.3030 0.0128; C 0.5719 0.4507 0.0223; H 0.1299 0.5471 0.2761; H 0.9502 0.3687 0.1742; H 0.4168 0.3793 0.3089; H 0.1282 0.0898 0.1445; H 0.4139 0.0960 0.2285; H 0.2856 0.6066 0.9678; H 0.4782 0.7711 0.0701; H 0.9826 0.5388 0.0342; H 0.2888 0.8118 0.1972; H 0.9836 0.6715 0.1737; H 0.6515 0.2511 0.1846; H 0.4495 0.0812 0.0875; H 0.7231 0.5464 0.1204; H 0.3996 0.2701 0.9639; H 0.5774 0.5538 0.9827"}, "gas": {"Sc(C5H5)3": {"search": "The learned potential OrbMol-v2 relaxed 16 shaken starts, with any groups turned, and no other isomer tried. DFT relaxed the shape that it has in the crystal's start, and the potential's lowest. They ended within 0.3 kJ/mol. One ring was then turned halfway to its next atom and it was relaxed again, which gained under 0.3 kJ/mol, if anything.", "ligand_atoms_at_bonding_distance": "Sc has 15 C", "dipole_D": 0.04, "symmetry_within_0.3_Å": {"symmetry_number": 3}, "lowest_modes_cm-1": "63 63 101 131 145 145 156 210 210 220 220 242", "structure_Å": "Sc 0.000 0.000 0.000; C -0.799 -2.378 -0.293; C -1.626 -1.578 -1.115; C 0.506 -2.384 -0.862; C -0.833 -1.090 -2.191; C 0.466 -1.627 -2.054; C -0.870 -0.470 2.388; C -2.058 -0.462 1.623; C -0.320 0.842 2.359; C -2.209 0.824 1.059; C -1.147 1.642 1.538; C 1.532 1.135 -1.655; C 1.034 2.207 -0.862; C 2.360 0.336 -0.834; C 1.592 2.089 0.430; C 2.373 0.913 0.467; H -1.100 -2.910 0.605; H -2.685 -1.379 -0.968; H 1.370 -2.919 -0.470; H -1.182 -0.453 -3.003; H 1.307 -1.436 -2.715; H -0.470 -1.317 2.944; H -2.706 -1.315 1.445; H 0.571 1.166 2.891; H -3.022 1.149 0.410; H -1.014 2.698 1.318; H 1.322 0.978 -2.710; H 0.376 3.004 -1.207; H 2.906 -0.553 -1.136; H 1.399 2.751 1.269; H 2.928 0.537 1.326"}}}, "run_times": ["r²SCAN single point on a molecule, to choose its spin, in VASP, 2 runs (31 atoms): 155 s each on 16 vCPUs (AMD EPYC).", "rev-vdW-DF2 relaxation of a crystal and its cell in VASP (124 atoms): 1,593 s on 16 vCPUs (AMD EPYC).", "rev-vdW-DF2 force constants of a crystal by finite differences in VASP, 7 runs (248 atoms): 2,051 to 3,426 s each on 32 vCPUs (AMD EPYC).", "phonons and free energies from the force constants, in Phonopy (124 atoms): 4 s on 4 vCPUs (Intel Xeon).", "single points on a crystal, up to r²SCAN+rVV10, in VASP (124 atoms): 320 s on 16 vCPUs (AMD EPYC).", "single points on a crystal, up to PBE0, in VASP (124 atoms): 977 s on 16 vCPUs (AMD EPYC).", "rev-vdW-DF2 single point on a molecule in its crystal's shape, in VASP (31 atoms): 80 s on 16 vCPUs (AMD EPYC).", "a search of a molecule's shapes, with the learned potential OrbMol-v2 (31 atoms): 108 s on 8 vCPUs (AMD EPYC).", "rev-vdW-DF2 relaxation of a molecule in VASP, 3 runs (31 atoms): 636 to 1,901 s each on 16 vCPUs (AMD EPYC).", "rev-vdW-DF2 force constants of a molecule by finite differences in VASP (31 atoms): 1,299 s on 16 vCPUs (AMD EPYC).", "single points on a molecule, up to r²SCAN+rVV10, in VASP (31 atoms): 247 s on 16 vCPUs (AMD EPYC).", "single points on a molecule, up to PBE0, in VASP (31 atoms): 185 s on 16 vCPUs (AMD EPYC)."]}